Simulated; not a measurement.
{"formula": "MoNi4Ru", "space_group": "C2/m", "property": "orbital make-up of the electronic states", "method": {"name": "r²SCAN, with Löwdin's projections of the states", "program": "our DFT code", "known_error": "In our tests on 61 crystals, our DFT code and VASP agreed within 0.05 eV on a centre and 1 point on a share nine times in ten, but another choice of orbitals often changes a share by 10 to 60% of itself, and typically moves a centre by 0.1 eV, or by 0.3 for an early metal's d and 0.7 for a metal's p."}, "notes": ["Our DFT code projects the states on free atoms' orbitals, made orthogonal by Löwdin's method, and our own script averages over energy, so counts and shares are approximate.", "A shell's centre is the mean energy of the middle 80% of its filled states, over all its element's atoms, and its marks are the means around their 10% and 90% points. Its count includes its share of the bonds, so a formally empty shell has one too.", "Energies are from the Fermi level, and states are counted down to −12 eV, or −17 for Mo 4d. A shell may have gaps between its marks, so its centre is a mean and needn't be a level. Weight in a distant band can pull a mark far out, and the centre too.", "Densities of states are of both spins, and are converged to about 5%, except beside narrow peaks and in dips. Those at the Fermi level are averaged over about 0.1 eV, so beside a steep edge they take in its tail.", "The rest of the states lies in shells that aren't named, such as most elements' outer s, or in no orbital, as between the atoms. Most metals' empty p shells aren't projected on, so their neighbours' counts and shares take in part of that weight."], "caution": "The crystal's structure or ground state is in some doubt; see the notes after the results.", "structure": {"cell": {"a": 4.462, "b": 7.572, "c": 4.442, "beta": 109.94}, "sites": [["Mo", "2a", 0, 0, 0], ["Ni", "4g", 0, 0.3331, 0], ["Ni", "4h", 0, 0.1685, 0.5], ["Ru", "2d", 0, 0.5, 0.5]], "relaxed_in": "r²SCAN", "starting_structure": "a calculated one from the Alexandria database"}, "values": {"filled_shells": {"Mo 4d": {"electrons_per_atom": 5.3, "centre_eV": -3.53, "lower_mark_eV": -5.6, "upper_mark_eV": -0.9}, "Ni 3d": {"electrons_per_atom": 8.8, "centre_eV": -2.29, "lower_mark_eV": -4.3, "upper_mark_eV": -0.8}, "Ru 4d": {"electrons_per_atom": 7.3, "centre_eV": -3.38, "lower_mark_eV": -5.5, "upper_mark_eV": -0.7}}, "states_at_the_fermi_level_per_eV_per_atom": 1.0, "mean_states_per_eV_per_atom_in_ranges_from_the_fermi_level": {"−1.5 to 0 eV": 1.41, "−0.3 to 0 eV": 0.92, "0 to 0.3 eV": 1.06, "0 to 1.5 eV": 0.94}, "shares_at_the_fermi_level_percent": {"Ni 3d": 52, "Ru 4d": 25, "Mo 4d": 16, "the rest": 7}, "states_at_the_fermi_level_per_eV_per_atom_of_its_element": {"Mo 4d": 0.95, "Ni 3d": 0.78, "Ru 4d": 1.48}}, "ground_state": {"method": "r²SCAN", "program": "our DFT code", "energy_above_hull_meV_per_atom": 66, "magnetic_order": "ferromagnetic", "kind_of_order_is_decided_in_this_method": false}, "notes_on_the_results": {"notes": ["Within 1.5 eV of the Fermi level the density of states, per eV and atom and averaged over about 0.1 eV, is highest (2.16) at −1.25 eV. Within 1.5 eV of the Fermi level it is lowest (0.75) at +0.90 eV.", "The remaining notes are on the crystal's structure and ground state.", "The magnetic order is undecided, since the lowest states are too close to rank with confidence. DFT often gives a metal weak moments that the real one lacks, so this one's may not be real.", "The ground state leaves out spin–orbit coupling, which is strong on Ru, and can change or remove the moments, and with them the order and any gap."]}, "run_times": {"this_property": ["Our DFT code, r²SCAN single point with density of states (6 atoms, 900 k-points, 5,184-point k-mesh for the density of states, spin-polarised): 1.8 min on 16 vCPUs (Intel Xeon)."]}}